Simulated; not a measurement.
{"formula": "Na2SrGdF8", "space_group": "I-4m2", "property": "Mössbauer parameters", "of": {"nucleus": "155Gd"}, "method": {"name": "r²SCAN", "program": "dft", "known_error": "In our tests its isomer shifts missed 17 measured ones by 0.02 mm/s on average, of a range of 0.7."}, "notes": ["The parameters are for atoms at rest. Velocities are for the γ ray of 86.5 keV. The coupling is eQVzz, for the ground level's tabulated quadrupole moment Q of +1270 mb (Stone, IAEA, INDC(NDS)-0833, 2021).", "The isomer shift is against a source in SmPd₃, from the density at the nucleus by a straight line that is fitted to the measured shifts of 17 sites. Thirteen of those sites are in closely related silicides, and none is in an oxide. In our tests on three metals, Vzz was 0.4 to 1.6 times the measured one.", "Spin–orbit coupling is left out, which can move the gradients at and beside Gd. In our tests it moved some heavy elements' by next to nothing, and Bi's in Bi₂Se₃ by over half.", "The gradients are those of the magnetic state, whose order, uneven filling of the orbitals or slight distortion can give a site a gradient or an asymmetry that the structure's symmetry forbids.", "The remaining notes are on the crystal's structure and ground state.", "Without a U, r²SCAN can turn an insulating oxide or halide with moments into a metal.", "r²SCAN can choose the wrong magnetic order in a metal."], "caution": "The crystal's structure or ground state is in some doubt; see the notes after the results.", "values": {"sites": {"Gd": {"isomer_shift_mm_per_s": 0.31, "quadrupole_coupling_mm_per_s": -0.31, "Vzz_1e21_V_per_m2": -0.7, "asymmetry": 0, "Vzz_axis": "along c"}}}, "structure": {"cell": {"a": 5.504, "c": 11.239}, "sites": [["Na", "2a", 0, 0, 0], ["Na", "2c", 0, 0.5, 0.25], ["Sr", "2b", 0, 0, 0.5], ["Gd", "2d", 0, 0.5, 0.75], ["F", "16j", 0.2365, 0.2584, 0.8684]], "relaxed_in": "r²SCAN", "starting_structure": "a calculated one from the Alexandria database"}, "ground_state": {"method": "r²SCAN", "program": "dft", "energy_above_hull_meV_per_atom": 67, "magnetic_order": "ferromagnetic", "kind_of_order_is_decided_in_this_method": false}, "notes_on_the_results": {"notes": ["No hyperfine field is given, since in our tests at Eu and Gd its contact part was 3 to 8 times the whole measured field.", "The remaining notes are on the crystal's structure and ground state.", "The magnetic order is undecided, since the lowest states are too close to rank with confidence.", "The ground state's Fermi level lies about 0.3 eV below a gap of about 5.3 eV, with 1 hole between them for every 12 atoms."]}, "run_times": {"this_property": ["r²SCAN single point with electric field gradients, 2 runs (12 atoms, spin-polarised): 38 s (600 k-points) and 65 s (1,024 k-points) on 16 vCPUs (Intel Xeon)."]}}